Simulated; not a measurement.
{"formula": "Ba2SrYSe4", "space_group": "P2/m", "property": "relaxed structure and formation energy", "method": {"name": "r²SCAN+rVV10", "program": "dft"}, "notes": ["A learned potential took the relaxation's first steps, and DFT finished it. No distortion of lower symmetry was looked for, except any that an order of spins or orbitals brings, so the crystal may be unstable against one.", "The hull is built from a list of measured and predicted phases of these elements, in the same method. Most of those were relaxed by a learned potential and then loosely by DFT, which in a few left the potential's cell as it was.", "In our tests the cohesive energies of 22 transition metals missed by 0.4 eV per atom on average, and a compound carries its elements' errors in proportion.", "The states at the Fermi level are averaged over about 0.1 eV.", "A label such as Ba1 counts that element's sites, in the structure's order.", "Our list of phases has no other structure of this formula, so none was compared."], "values": {"formation_energy_eV_per_atom": -2.279, "energy_above_hull_meV_per_atom": 26, "cohesive_energy_eV_per_atom": 4.97, "band_gap_eV": 0.0, "states_at_fermi_level_per_eV_per_atom": 0.26, "unenhanced_sommerfeld_coefficient_mJ_per_K2_per_mol_of_atoms": 0.61, "density_g_per_cm3": 5.19, "volume_Å3_per_atom": 30.67, "magnetic_order": "none", "dimensions_of_bonding": 3, "is_polar": false, "nearest_neighbours_Å": {"Y–Se": 2.94, "Sr–Se": 3.07, "Ba–Se": 3.2}, "neighbours": {"Ba1": "6 Se (4 at 3.31 and 2 at 3.33 Å) [BaSe₆ octahedron, angles 83 to 97°]", "Ba2": "6 Se (2 at 3.20 and 4 at 3.21 Å) [BaSe₆ octahedron, angles 83 to 97°]", "Sr": "6 Se (4 at 3.07 and 2 at 3.08 Å) [SrSe₆ octahedron, angles 84 to 96°]", "Y": "6 Se (2 at 2.94 and 4 at 2.97 Å) [YSe₆ octahedron, angles 85 to 95°]", "Se1": "1 Y at 2.94 Å, 2 Sr at 3.07 Å and 3 Ba (2 at 3.21 and 1 at 3.33 Å)", "Se2": "2 Y at 2.97 Å, 1 Sr at 3.08 Å and 3 Ba (1 at 3.20 and 2 at 3.31 Å)"}, "lowest_mixture_of_other_formulas": [{"formula": "BaSe", "space_group": "Fm-3m", "share_of_atoms": 0.5, "formation_energy_eV_per_atom": -2.395, "structure_is_from": "the Materials Project"}, {"formula": "SrSe", "space_group": "Fm-3m", "share_of_atoms": 0.25, "formation_energy_eV_per_atom": -2.388, "structure_is_from": "the Materials Project"}, {"formula": "YSe", "space_group": "Fm-3m", "share_of_atoms": 0.25, "formation_energy_eV_per_atom": -2.041, "structure_is_from": "the Materials Project"}], "energy_above_that_mixture_meV_per_atom": 26}, "structure": {"cell": {"a": 7.625, "b": 4.381, "c": 7.764, "beta": 108.9}, "sites": [["Ba", "1a", 0, 0, 0], ["Ba", "1e", 0.5, 0.5, 0], ["Sr", "1f", 0, 0.5, 0.5], ["Y", "1g", 0.5, 0, 0.5], ["Se", "2m", 0.2552, 0, 0.7243], ["Se", "2n", 0.2718, 0.5, 0.2813]], "relaxed_in": "r²SCAN+rVV10", "before_relaxation": {"source": "a calculated one from the Alexandria database", "space_group": "P2/m", "cell": {"a": 7.707, "b": 4.429, "c": 7.826, "beta": 108.94}, "sites": [["Ba", "1a", 0, 0, 0], ["Ba", "1e", 0.5, 0.5, 0], ["Sr", "1f", 0, 0.5, 0.5], ["Y", "1g", 0.5, 0, 0.5], ["Se", "2m", 0.2553, 0, 0.7237], ["Se", "2n", 0.2724, 0.5, 0.2823]]}}, "notes_on_the_results": {"notes": ["Through its 6 Se, Ba1 shares edges with 6 Ba, 4 Sr and 2 Y, and corners with 6 Y. Through its 6 Se, Ba2 shares edges with 6 Ba, 2 Sr and 4 Y, and corners with 6 Sr. Through its 6 Se, Sr shares edges with 6 Ba, 2 Sr and 4 Y, and corners with 6 Ba. Through its 6 Se, Y shares edges with 6 Ba, 4 Sr and 2 Y, and corners with 6 Ba.", "The formation energy is relative to bcc Ba, fcc Sr (ferromagnetic in r²SCAN+rVV10, unlike the real metal; the moments lower that metal by about 8 meV per Sr atom), hcp Y (ferromagnetic in r²SCAN+rVV10, unlike the real metal; the moments lower that metal by about 40 meV per Y atom) and trigonal Se.", "No lower state came from starting with parallel or opposed spins."], "on_the_method": {"known_error": "On compounds with a large volume per atom in our tests, it missed measured formation enthalpies by 0.06 eV per atom and volumes by 1.7% on average. Its competing phases and elements may have used any of our builds. Put on one zero, their energies agreed within 0.13 meV per atom in nine of ten, but about one magnetic run in fifty ended in another state."}}, "run_times": {"relaxation_and_ground_state": ["The learned potential PET-MAD, first guess at the structure, which DFT may not use (8 atoms): 13 s on 4 vCPUs (AMD EPYC).", "r²SCAN+rVV10 single point, 3 runs (8 atoms): from 13 s (36 k-points, spin-polarised) to 16 s (128 k-points, light settings) on 4 vCPUs, summing to 43 s.", "r²SCAN+rVV10 single point, 8 runs: from 9 s (8 atoms, 140 k-points, spin-polarised, light settings) to 12 s (16 atoms, 70 k-points, spin-polarised, light settings) on 16 vCPUs (AMD EPYC), summing to 86 s.", "r²SCAN+rVV10 relaxation (8 atoms, 144 k-points, 5 steps): 11 s on 16 vCPUs (AMD EPYC).", "r²SCAN+rVV10 single point with band energies (8 atoms, 200 k-points, bands at 269 k-points): 15 s on 16 vCPUs (AMD EPYC).", "Together these used 34 vCPU-minutes."]}}